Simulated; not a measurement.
{"series": "H2* + Cl* → HCl* + H* on Ir(111)", "what_changes": "the layer that covers the face", "about": "These values are gathered from the members' own records, and the series may have further members that aren't given here. A pair of members is compared in the methods that have both. The methods disagree on it if two put it in opposite orders, each by more than any stated margin, and it's otherwise too close to tell if one is within that margin. Signs are counted likewise. A percentage is null where the mean size is within the margin. Agreement between methods doesn't show that they're right.", "quantities": [{"quantity": "the top above the reactants, in eV", "methods_and_checks": ["Plane-wave PAW DFT. rev-vdW-DF2 made the structures and vibrations, from starts that learned potentials proposed, and r²SCAN+rVV10, optB88-vdW and RPBE are single points on those structures. optB88-vdW is close kin to rev-vdW-DF2, so their agreement shows little. RPBE has no dispersion, so it binds large fragments too weakly, to the slab and to each other. A star marks what is adsorbed. Energies are electronic, with no zero-point energy unless they say so. PET-MAD ran with D3 dispersion. A covered cell keeps its whole layer, and no barrier to getting through that is counted. Against 15 barriers of small molecules on Ru, Rh, Ir and NiAl, derived from measurements (three are those of functionals that match molecular beams, one of them RPBE), the mean absolute error was 0.41 eV (46% of the mean size) in rev-vdW-DF2, 0.50 (55%) in r²SCAN+rVV10, 0.35 (39%) in optB88-vdW and 0.16 (18%) in RPBE. On average rev-vdW-DF2 put the 7 from the gas 0.56 eV (77%) too low, the 5 splittings on the surface 0.29 eV (31%) too low and the 3 recombinations 0.28 eV (22%) too high. In rev-vdW-DF2, 29 differences between them of over 0.2 eV (0.87 on average) were 58% off, and 86% had the right sign. So rev-vdW-DF2 missed our pass mark (0.2 eV and 25%, with differences under 50% off and 85% right in sign). RPBE met it. Trends between faces are barely tested. No measured case had a halogen, a precursor or a large ligand, or was on Mo or a silicide. That check is of clean faces. Among spectators only two values were checked, water's binding among O on Ru and CO's barrier to burning among O on Rh (with 0.44 of a layer, against the measured 0.5), and the mean absolute error was 0.18 eV (20% of the mean size) in rev-vdW-DF2, 0.33 (37%) in r²SCAN+rVV10, 0.18 (21%) in optB88-vdW and 0.27 (30%) in RPBE. These are too few for a pass."], "members": [{"member": "none", "note": "On the lowest proposed path DFT couldn't converge this step's saddle, so the barrier is only an estimate, which may be too high or too low.", "rev-vdW-DF2": 0.24, "r²SCAN+rVV10": 0.28, "optB88-vdW": 0.26, "RPBE": 0.28}, {"member": "I*, 6 in the cell, or 5.8 a nm²", "note": "Its own record lists doubts.", "r²SCAN+rVV10": 0.55, "optB88-vdW": 0.68, "RPBE": 0.71}, {"member": "Cl*, 8 in the cell, or 7.8 a nm²", "note": "Its own record lists doubts. ", "rev-vdW-DF2": 0.39, "r²SCAN+rVV10": 0.44, "optB88-vdW": 0.42, "RPBE": 0.39}]}]}